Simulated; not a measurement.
{"formula": "CoGeSe", "space_group": "P2_1", "property": "elastic stiffness", "method": {"name": "r²SCAN, from the stresses under strains of about 1% with the atoms relaxed, at 0 K", "program": "dft", "known_error": "In our tests of r²SCAN on semiconductors and insulators without moments, the bulk modulus was typically 6% from the measured one (167 crystals), and the shear modulus 4%, mostly too high (57). The strained cells have tetrahedra with Blöchl's correction."}, "notes": ["The constants are the independent ones, in Voigt's notation, with x along a and y in the plane of a and b.", "The first three moduli are a polycrystal's, as Hill's means of Reuss's and Voigt's bounds, and they give the sound speeds and the Debye temperature. The hydrostatic bulk modulus is a single crystal's, in the limit of zero pressure. The minimum conductivity is Cahill's estimate of what vibrations alone would carry in the same solid fully disordered, at high temperature, and isn't the crystal's.", "An elastically stable crystal can still have unstable vibrations.", "The remaining notes are on the crystal's structure and ground state.", "r²SCAN puts the magnetic metals Cr, Fe and Co too low in energy beside many of their compounds, so this crystal's energy above the hull may be too high."], "caution": "The crystal's structure or ground state is in some doubt; see the notes after the results.", "values": {"bulk_modulus_GPa": 124, "shear_modulus_GPa": 91.3, "young_modulus_GPa": 220, "poisson_ratio": 0.2, "elastically_stable": true, "elastic_constants_GPa": {"C11": 252, "C12": 55.9, "C13": 63.2, "C22": 286, "C23": 49.2, "C33": 247, "C44": 87.1, "C55": 76.1, "C66": 104, "C15": 11.9, "C25": -12.7, "C35": -30.6, "C46": -21.6}, "density_g_per_cm3": 7.38, "hydrostatic_bulk_modulus_GPa": 123, "bulk_modulus_bounds_GPa": [123, 125], "shear_modulus_bounds_GPa": [87.9, 94.6], "universal_anisotropy_index": 0.4, "bulk_over_shear_modulus": 1.35, "young_moduli_along_x_y_z_GPa": [223, 267, 213], "linear_compressibilities_along_x_y_z_per_TPa": [2.59, 2.52, 3.04], "longitudinal_sound_speed_km_per_s": 5.76, "transverse_sound_speed_km_per_s": 3.52, "mean_sound_speed_km_per_s": 3.88, "debye_temperature_K": 461, "minimum_lattice_thermal_conductivity_W_per_m_K": 1.1}, "structure": {"cell": {"a": 5.957, "b": 5.869, "c": 6.01, "beta": 115.68}, "sites": [["Ge", "2a", 0.149, 0, 0.1222], ["Ge", "2a", 0.3504, 0.4962, 0.4219], ["Co", "2a", 0.2648, 0.1436, 0.5423], ["Co", "2a", 0.2815, 0.6426, 0.0326], ["Se", "2a", 0.1512, 0.7667, 0.6195], ["Se", "2a", 0.3395, 0.2706, 0.9265]], "relaxed_in": "r²SCAN", "starting_structure": "a guess, made by putting other elements into a known structure and scaling its cell"}, "ground_state": {"method": "r²SCAN", "program": "dft", "energy_above_hull_meV_per_atom": 56, "magnetic_order": "none"}, "notes_on_the_results": {"notes": ["The remaining notes are on the crystal's structure and ground state.", "Another structure of this formula, one built by analogy in space group Pbca, lies 11 meV per atom below the crystal.", "In r²SCAN, a gap as narrow as this crystal's is often half the real one, or less."]}, "run_times": {"this_property": ["r²SCAN relaxation in a fixed cell for the elastic constants, 8 runs (12 atoms, 11×11×11 k-mesh): from 63 s to 2.1 min (both of those: 5 steps) on 16 vCPUs (AMD EPYC), summing to 12 min."]}}